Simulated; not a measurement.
{"fragment": "ScBr3", "formula": "ScBr3", "face": "Al₃Sc(111)", "about": "Part of a network of reactions for the thermal atomic layer deposition of Al3Sc on itself. The slab was cut from the crystal at rev-vdW-DF2's lattice (a = 4.094 Å), and is 7.3 Å thick, with its lowest 50% of atoms held and Al and Sc outermost. In rev-vdW-DF2 it had the lowest surface energy of 9 endings of 5 low-index faces that aren't polar, each in its smallest cell, at chemical potentials midway between those of the film's equilibria with its two neighbouring solids. In rev-vdW-DF2's tests of this slab with Cl, CO and an adatom, a finer k-mesh than the energies' moved an energy of adsorption by up to 0.03 eV (2.3%), a wider cell (where the site was the same) by 0.04 eV (2.8%), and more held layers by 0.11 eV (7.6%), where the percentages are of those energies' mean size.", "method": "Plane-wave PAW DFT. rev-vdW-DF2 made the structures and vibrations, from starts that learned potentials proposed, and r²SCAN+rVV10, optB88-vdW and RPBE are single points on those structures. optB88-vdW is close kin to rev-vdW-DF2, so their agreement shows little, and RPBE has no dispersion, so it binds large fragments too weakly. A star marks what is adsorbed. Each fragment is alone in its cell on a clean face, where a film that grows is crowded and rough. Energies are electronic, with no zero-point energy unless they say so. The slab is Al48Sc16, with its lowest 32 atoms held, in a cell of 1.16 nm² by 22.5 Å, with a dipole correction. Its k-mesh is 2×2 shifted for structures and 3×3 shifted for energies, which are extrapolated from a Gaussian smearing of 0.2 eV. Each energy had a search for lower electronic states. rev-vdW-DF2's also tested for a magnet, and the other methods have spin only where it found one. Free molecules and solids were relaxed in rev-vdW-DF2 too, in cells and meshes of their own, and each method has one cutoff for them and the slab. Atoms count as bonded within 1.22 times the sum of their covalent radii plus 0.1 Å, and hollows of different stacking aren't told apart. Wavenumbers are with the slab held still, so by the reduced mass the stretch of a bond to one of its atoms is too low, by up to about half where that atom is much the lighter.", "search": "The learned potential PET-MAD relaxed 112 starts, which were made by bringing the free molecule down onto the face, and as that could put its centre on the slab, 48 more that were docked. It then tried 64 changes to the lowest. Another learned potential relaxed 144 more starts. DFT relaxed 2 of the proposed structures.", "known_errors": ["Against 9 binding energies of H, O and small molecules on Ru, Rh and Ir, derived from measurements, the mean absolute error was 0.33 eV (29% of the mean size) in rev-vdW-DF2, 0.49 (43%) in r²SCAN+rVV10, 0.33 (29%) in optB88-vdW and 0.29 (25%) in RPBE. In rev-vdW-DF2, all of them were too strong. RPBE's error is mostly that of NH₃ and two alkanes, which it binds too weakly or not at all. In rev-vdW-DF2, 7 differences between them of over 0.2 eV (0.61 on average) were 25% off, and 100% had the right sign. So rev-vdW-DF2 missed our pass mark (0.2 eV and 25%, with differences under 50% off and 85% right in sign). Trends between faces are barely tested. No measured case had a halogen, a precursor or a large ligand, or was on Mo or a compound.", "In all 26 whole reactions that were checked against tabulated enthalpies (of metal halides, carbonyls and RuO₄), all four methods put the way from the gaseous precursor to the film too far uphill, by a mean 1.6 to 1.9 eV a molecule (47% to 57% of the mean size). Their spread doesn't show this error, and how it's shared among the steps is unknown.", "A random 75 early fragments were searched again, about three times as hard and from another seed. In rev-vdW-DF2 that found a state over 0.1 eV lower (3% of a mean formation energy) in 6 of them, by at most 0.8 eV. The larger ones among them had had about 50 to 65 starts on PET-MAD, where later ones have 112."], "first_starts_that_became_something_else_on_PET-MAD": {"ScBr2* + Br*": 1}, "adsorption_energy_eV": {"reaction": "ScBr3(g) → ScBr3*", "rev-vdW-DF2": -3.21, "r²SCAN+rVV10": -3.36, "optB88-vdW": -3.29, "RPBE": -1.97, "range": "1.39 eV, 47% of their mean size (0.15 eV without RPBE)", "signs": "agree"}, "formation_energy_eV": {"reaction": "Sc(solid) + 3 HBr(g) → ScBr3* + 1.5 H2(g)", "rev-vdW-DF2": -7.59, "r²SCAN+rVV10": -8.0, "optB88-vdW": -7.87, "RPBE": -6.43, "range": "1.57 eV, 21% of their mean size (0.41 eV without RPBE)", "signs": "agree"}, "desorption": {"about": "Whole, by detailed balance with an ideal gas, assuming that every collision sticks with no barrier, on 15 sites a nm². It may react sooner. The adsorbate's atoms vibrate harmonically on a rigid slab, with imaginary modes and those under 50 cm⁻¹ raised to that, which understates the entropy of what is loosely bound.", "°C": [200, 300, 400], "rev-vdW-DF2_zero_point_change_on_adsorbing_eV": 0.02, "free_energy_of_adsorption_at_10_Pa_eV": {"rev-vdW-DF2": [-1.82, -1.55, -1.28], "r²SCAN+rVV10": [-1.97, -1.7, -1.43], "optB88-vdW": [-1.9, -1.62, -1.35], "RPBE": [-0.58, -0.31, -0.04]}, "log10_rate_constant_per_s": {"rev-vdW-DF2": [-15.8, -10.0, -6.0], "r²SCAN+rVV10": [-17.3, -11.3, -7.1], "optB88-vdW": [-16.6, -10.6, -6.5], "RPBE": [-2.5, 0.9, 3.3], "range": [14.8, 12.2, 10.4], "range_without_RPBE": [1.5, 1.3, 1.1]}}, "in_rev-vdW-DF2": {"bonded": "Sc to 3 Al; Br to 1 Sc (×3)", "bonds_to_the_slab_Å": {"Sc1–Al(s)": [2.86, 2.87, 2.87], "Br2–Sc(s)": [2.76], "Br3–Sc(s)": [2.76], "Br4–Sc(s)": [2.75]}, "own_bonds_Å": {"Sc1–Br2": 2.63, "Sc1–Br3": 2.63, "Sc1–Br4": 2.63}, "bader_charge_e": -0.54, "bader_charges_e": {"Sc1": 1.49, "Br2": -0.68, "Br3": -0.68, "Br4": -0.68}, "work_function_eV": {"clean": 4.43, "with_it": 4.75}, "d_band_centre_of_the_bonded_atoms_when_clean_eV": 1.95, "largest_move_of_a_slab_atom_Å": 0.3, "wavenumbers_cm-1": "35 39 40 66 66 101 102 104 123 233 236 237", "poses_and_their_eV_above_it_on_the_structures_mesh": [["Sc to 3 Al; Br to 1 Sc (×3)", 0.0], ["Sc to 3 Al; Br to 1 Sc (×3)", 0.02]], "structure_Å": "Sc1 0.00 0.00 1.99; Br2 0.01 2.52 2.74; Br3 -2.18 -1.27 2.75; Br4 2.18 -1.26 2.74; Al(s) 0.00 -1.80 -0.25; Al(s) -1.56 0.90 -0.24; Al(s) 1.56 0.90 -0.25; Sc(s) 0.00 3.27 0.09; Sc(s) -2.83 -1.64 0.09; Sc(s) 2.83 -1.63 0.09"}, "run_times": ["a search for a fragment's poses with the learned potential PET-MAD (68 atoms): 714 s on 16 vCPUs (AMD EPYC).", "relaxations with a learned potential, and not DFT (68 atoms): 20 s on one shared H100.", "rev-vdW-DF2 relaxation of a slab, 3 runs (64 to 68 atoms): 17 to 66 s each on 16 vCPUs (AMD EPYC).", "rev-vdW-DF2 single point on a slab, with a search for lower electronic states, 3 runs (64 to 68 atoms): 12 to 174 s each on 16 vCPUs (AMD EPYC).", "r²SCAN+rVV10 single point on a slab, with a search for lower electronic states, 2 runs (64 to 68 atoms): 69 to 88 s each on 16 vCPUs (AMD EPYC).", "optB88-vdW single point on a slab, with a search for lower electronic states, 2 runs (64 to 68 atoms): 22 to 29 s each on 16 vCPUs (AMD EPYC).", "RPBE single point on a slab, with a search for lower electronic states, 2 runs (64 to 68 atoms): 25 to 26 s each on 16 vCPUs (AMD EPYC).", "rev-vdW-DF2 force constants of an adsorbate by finite differences in the DFT code (68 atoms): 308 s on 16 vCPUs (AMD EPYC)."]}